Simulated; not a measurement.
{"formula": "BaGaSb", "space_group": "P3m1", "property": "refractive index and optical absorption", "method": {"name": "r²SCAN+rVV10 by independent particles, moved to HSE06's gap, without excitons, local fields, phonons or spin–orbit coupling", "program": "dft", "known_error": "In our tests on 54 crystals with direct gaps over 1.2 eV, it missed the refractive index measured below the gap by 3% on average, while Abbe numbers were about a quarter too high, and absorption near the edge was often only half the measured."}, "notes": ["Coordinates of k are in the reciprocal axes of the conventional cell."], "caution": "Some of these results are doubtful; see the notes after them.", "values": {"refractive_index_at_long_wavelengths": 4.44, "electronic_permittivity": 19.7, "refractive_index_at_589_nm": 4.09, "refractive_index_at_589_nm_by_polarisation": {"across c": 4.29, "along c": 3.67}, "birefringence_at_long_wavelengths": 0.931, "birefringence_at_589_nm": 0.627, "abbe_number": null, "onset_of_direct_absorption_at_1_per_μm_eV": 0.86, "onset_above_band_gap_eV": 0.47, "onset_of_direct_absorption_at_10_per_μm_eV": 0.87, "direct_absorption_at_589_nm_per_μm": 40, "efficiency_of_an_ideal_solar_cell_0.5_μm_thick_by_direct_absorption_percent": 7.0}, "structure": {"cell": {"a": 4.557, "c": 5.302}, "sites": [["Ba", "1a", 0, 0, 0], ["Ga", "1b", "1/3", "2/3", 0.3628], ["Sb", "1c", "2/3", "1/3", 0.5585]], "relaxed_in": "r²SCAN+rVV10", "starting_structure": "a calculated one from the Alexandria database"}, "ground_state": {"method": "r²SCAN+rVV10", "program": "dft", "energy_above_hull_meV_per_atom": 60, "magnetic_order": "none"}, "notes_on_the_results": {"notes": ["Every transition is moved up by 0.11 eV, which makes the least direct gap 0.86 eV, as in HSE06. The band gap in HSE06 is 0.39 eV, and without phonons nothing is absorbed between the two.", "The transition across r²SCAN+rVV10's least direct gap, at a point near k = (0.1, 0.02, 0.34), is allowed: its Kane energy 2|p|²/m is 2.49 eV, as a mean over polarisations (3.1 across c and 1.3 along c).", "Up to 8 eV, the mean ε₂, smoothed, has peaks of 15 at 1.0 eV, 18 at 2.3 eV and 19 at 3.2 eV.", "Light of 589 nm lies above the direct gap, so the index there is the real part of a complex one, which we haven't tested and which can change fast with the wavelength. The mean index doesn't rise from 656 nm to 486, where it is 4.01 and 3.47, so it has no Abbe number.", "Sunlight (AM1.5G) offers 67.0 mA/cm² above the band gap of 0.39 eV, of which a film 500 nm thick on a mirror, with no reflection at its front, absorbs 52.1 by direct transitions. With only the radiative loss of a perfect absorber with that gap, a film's efficiency would be 7.0%.", "Spin–orbit coupling, which is left out, narrows the least direct gap by 0.15 eV, and may move the onsets by as much. A solar cell's efficiency could be far from this one.", "The onsets share the error of HSE06's gap. In our tests on 27 semiconductors to which it gave under 1 eV, HSE06 missed the measured gap by 0.2 eV on average.", "The remaining notes are on the crystal's structure and ground state.", "In r²SCAN+rVV10, a gap as narrow as this crystal's is often half the real one, or less."]}, "run_times": {"this_property": ["HSE06 single point with band energies, 4 runs (3 atoms, 144 k-points): from 18 s (bands at 8 k-points) to 21 s (bands at 7 k-points) on 16 vCPUs (AMD EPYC), summing to 78 s.", "r²SCAN+rVV10 single point with independent-particle optics, 2 runs (3 atoms, 448 k-points): 14 s (1 k-point for the optics, 11 empty bands) and 3.0 min (23 empty bands) on 4 vCPUs (AMD EPYC).", "Together these used 34 vCPU-minutes."]}}